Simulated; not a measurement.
{"formula": "ZnCr2Se4", "space_group": "Fd-3m", "property": "relaxed structure and ground state", "method": {"name": "r²SCAN+rVV10", "program": "dft", "in_general": "The crystal is relaxed with density functional theory in a plane-wave PAW code, using r²SCAN+rVV10, with spin. That is r²SCAN, a meta-GGA functional, with the nonlocal rVV10 term for dispersion forces. DFT starts from a learned potential's guess (PET-MAD or PET-OMat) where that lies near the starting structure, and from the starting structure too where the guess goes far. A few collinear magnetic orders are tried wherever a moment survives, and the relaxation keeps the starting symmetry unless such an order lowers it. All this is at 0 K, for perfectly ordered crystals, without zero-point energy, spin–orbit coupling or a Hubbard U."}, "values": {"volume_Å3_per_atom": 20.62, "density_g_per_cm3": 5.58, "formation_energy_eV_per_atom": -0.863, "cohesive_energy_eV_per_atom": 3.72, "band_gap_eV": 0.63, "least_direct_gap_eV": 0.71, "magnetic_order": "ferromagnetic", "net_spin_moment_μB_per_formula_unit": 6.0, "largest_atomic_spin_moment_μB": 2.9}, "structure": {"origin_choice": 2, "cell": {"a": 10.491}, "sites": [["Zn", "8a", 0.125, 0.125, 0.125], ["Cr", "16d", 0.5, 0.5, 0.5], ["Se", "32e", 0.2592, 0.2592, 0.2592]], "relaxed_in": "r²SCAN+rVV10", "starting_structure": "a calculated one from the Materials Project", "before_relaxation": {"space_group": "Fd-3m", "origin_choice": 2, "cell": {"a": 10.542}, "sites": [["Zn", "8a", 0.125, 0.125, 0.125], ["Cr", "16d", 0.5, 0.5, 0.5], ["Se", "32e", 0.2596, 0.2596, 0.2596]]}}, "notes_on_the_results": {"notes": ["Relaxed ZnCr₂Se₄: space group Fd-3m, 14 atoms in the primitive cell, 20.62 Å³ per atom, 5.58 g/cm³", "Neighbours: Zn has 4 Se at 2.44 Å [ZnSe₄ tetrahedron]. Cr has 6 Se at 2.53 Å [CrSe₆ octahedron, angles 86 to 94°]. Se has 1 Zn at 2.44 Å and 3 Cr at 2.53 Å. The shortest Cr–Cr distance is 3.71 Å.", "Formation energy: −0.863 eV per atom, from hcp Zn (space group P6_3/mmc), antiferromagnetic bcc Cr (space group Im-3m) and trigonal Se (space group P3_121).", "Magnetism: ferromagnetic, with a net moment of 6.00 μB per formula unit (μ₀M = 0.484 T). The moments within atomic spheres, whose radii are about 0.4 of each atom's shortest bond and so grow with it, are Cr 2.90, Se −0.08 μB.", "This is the lowest state found from six collinear starts. On the structure relaxed from parallel spins, rougher runs with fewer k-points give the states these energies in meV per Cr, by the share of Cr–Cr pairs that are opposed: parallel, 0; 1/4 at 3.71 Å and half at 6.42 Å, +9.2; 1/3 at 3.71 Å and 2/3 at 6.42 Å, +11.2; 2/3 at 3.71 Å and 1/3 at 6.42 Å, +32. With each relaxed and with the full k-points, the best other state lies 8.1 meV per Cr higher. The gap depends on that small lead: on the k-points of the final runs in r²SCAN+rVV10, the opposed order at +8.1 meV per Cr has a gap about 0.5 eV wider than this one's. The list leaves out further states, from +41 up.", "Band gap (r²SCAN+rVV10): 0.63 eV, from the top of the valence bands at Γ in the majority spin to the bottom of the conduction bands at Γ in the other. The least direct gap within one spin is 0.71 eV, at Γ."]}, "run_times": {"this_calculation": ["r²SCAN+rVV10 single point, 6 runs (14 atoms): from 7 s (3×3×3 k-mesh, spin-polarised) to 11 s (4×4×4 k-mesh, spin-polarised, light settings) on 4 vCPUs, summing to 55 s.", "r²SCAN+rVV10 single point, 4 runs (28 atoms, spin-polarised): from 11 s (32 k-points, light settings) to 31 s (64 k-points) on 16 vCPUs, summing to 70 s.", "r²SCAN+rVV10 relaxation, 2 runs (spin-polarised, 4 steps): 10 s (14 atoms, 4×4×4 k-mesh) and 24 s (28 atoms, 25 k-points) on 16 vCPUs (Intel Xeon).", "r²SCAN+rVV10 single point with band energies (14 atoms, 128 k-points, bands at 32 k-points, spin-polarised): 16 s on 16 vCPUs (Intel Xeon).", "r²SCAN+rVV10 single point with band energies (14 atoms, 128 k-points, bands at 2 k-points, spin-polarised): 18 s on 4 vCPUs (Intel Xeon).", "Together these used 37 vCPU-minutes."]}}